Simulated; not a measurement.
{"material": "amorphous In₃₅Sn₃₅Mg₃₀ oxide", "nominal_atomic_percent": {"In": 13.86, "Mg": 11.88, "O": 60.4, "Sn": 13.86}, "how_its_cells_were_made": "The learned potential PET-MAD-S 1.6 cooled 6 melts of about 101 atoms (starting temperature 3500 to 3900 K) at 77 to 260 K/ps, with its pressure corrected to DFT's, to 45% of their starting temperature, and then to 300 K in a few ps. VASP, in r²SCAN+rVV10 without spin, then relaxed each glass's atoms and volume at 0 K. Springs kept the hot anions from pairing. So fast a quench leaves more disorder than a real glass has, and the composition may really crystallise or unmix.", "cell": "Number 4 of 6. One cell's values scatter about the glass's.", "atoms_in_the_cell": {"In": 14, "Mg": 12, "O": 61, "Sn": 14}, "structure": {"method": "A learned potential's quench, last relaxed in r²SCAN+rVV10 by our DFT code.", "cubic_cell_side_angstrom": 10.872, "positions_angstrom": {"In": [[9.41, 0.08, 7.63], [7.5, 10.3, 10.24], [1.99, 9.67, 1.96], [4.24, 0.96, 10.61], [6.36, 4.54, 6.48], [1.24, 8.32, 6.56], [1.35, 2.49, 2.55], [7.0, 7.07, 4.11], [1.01, 3.26, 5.83], [5.71, 9.82, 2.47], [5.05, 5.66, 9.23], [0.62, 6.95, 3.39], [9.58, 1.42, 4.77], [6.32, 10.68, 5.63]], "Mg": [[9.87, 7.65, 9.36], [3.34, 2.54, 7.77], [4.7, 8.51, 10.83], [9.25, 8.87, 5.35], [8.32, 4.8, 9.32], [6.1, 2.54, 4.17], [8.7, 4.45, 3.26], [10.06, 2.06, 10.87], [10.72, 2.93, 8.33], [1.66, 5.31, 7.79], [3.93, 6.7, 2.0], [2.29, 4.12, 10.46]], "O": [[8.02, 5.17, 5.12], [9.08, 6.27, 10.78], [8.05, 2.56, 3.95], [7.36, 5.81, 2.47], [1.93, 10.31, 7.69], [1.78, 3.4, 8.55], [0.02, 2.99, 4.07], [8.41, 10.72, 5.64], [9.94, 0.62, 2.83], [6.24, 2.71, 2.13], [5.25, 0.81, 3.84], [0.81, 7.08, 8.27], [6.07, 1.8, 6.28], [8.19, 8.76, 0.73], [5.91, 9.49, 7.46], [10.69, 0.95, 9.29], [2.35, 4.93, 5.96], [5.53, 10.3, 0.3], [8.68, 6.4, 8.2], [1.98, 0.59, 3.19], [1.87, 8.35, 4.49], [3.39, 8.04, 6.7], [2.89, 7.94, 0.85], [3.11, 3.02, 3.59], [6.21, 7.56, 9.82], [4.36, 5.34, 0.63], [9.05, 3.35, 1.5], [10.68, 4.58, 7.02], [9.83, 3.73, 9.85], [2.61, 1.95, 6.08], [5.25, 4.13, 4.84], [7.91, 7.64, 6.06], [10.42, 9.41, 6.78], [1.07, 5.73, 10.84], [0.47, 8.81, 10.21], [10.28, 5.5, 2.59], [4.64, 6.64, 4.08], [7.65, 3.67, 7.85], [2.38, 5.79, 2.97], [4.92, 3.71, 8.11], [7.48, 10.74, 2.7], [6.11, 2.15, 10.3], [5.85, 6.33, 7.41], [10.6, 7.08, 5.36], [0.18, 8.75, 2.22], [3.04, 5.85, 9.15], [3.64, 2.81, 0.34], [5.92, 8.9, 4.49], [5.67, 7.8, 1.6], [0.79, 3.13, 0.74], [3.77, 9.37, 2.94], [3.4, 8.88, 9.41], [10.36, 1.81, 6.67], [2.28, 0.14, 0.26], [4.32, 0.86, 8.5], [8.75, 0.67, 0.49], [8.49, 9.06, 8.81], [6.73, 4.99, 10.5], [3.95, 10.38, 5.69], [8.69, 8.33, 3.58], [7.68, 0.73, 8.6]], "Sn": [[3.88, 8.43, 4.76], [1.97, 7.35, 10.01], [3.39, 1.1, 4.5], [7.29, 6.85, 0.73], [9.36, 5.95, 6.38], [1.26, 10.48, 9.52], [9.22, 9.66, 2.22], [10.33, 4.83, 0.7], [8.04, 1.72, 2.08], [5.46, 3.69, 0.64], [6.34, 2.16, 8.27], [3.9, 9.8, 7.69], [7.09, 7.86, 7.9], [3.49, 4.9, 4.36]]}}, "density": {"method": "The volume that VASP's r²SCAN+rVV10 gave after the learned potential's quench.", "known_error": "It was 4% from the measured density (root mean square) in 45 oxide glasses and dense films.", "g_per_cm3": 5.86}, "thermal_conductivity": {"method": "Calculated by the harmonic theory of Allen and Feldman, in r²SCAN+rVV10 without spin, by our plane-wave PAW DFT code. That relaxed the cell's atoms again at its volume, to 0.003 eV/Å, and found its force constants by perturbation theory, at 500 eV and Γ. They were interpolated to 4×4×4 wavevectors, with the long-ranged forces of the Born charges. A mode's diffusivity sums its couplings to the others by the heat flux, and we gave that sum's delta function a Gaussian's standard deviation of 1.1 meV, which is four spacings of the lower half of the modes. The modes have Bose–Einstein statistics, and the structure is frozen at every temperature. Anharmonicity, the long free paths of sound waves, any electrons' heat and a film's interfaces are left out.", "known_error": "It usually reads low, and it failed its check on films. For about 55 bulk oxide glasses at room temperature, it gave a median 0.8 of the measured value, and 0.65 to 1.1 for eight in ten. About a quarter of those were measured as diffusivities, which we multiplied by our own heat capacities. For 19 oxide and nitride films the median was 0.8 too, but that range was 0.5 to 1.6, and it predicted the changes between one laboratory's films no better than assuming none. In–Zn and In–Ga–Zn oxides read 0.45 to 0.75, and no oxide of Hf or Zr could be checked. Other temperatures are nearly unchecked, and the cold values can be much lower still, as Si₃N₄'s was at 100 K.", "at_300_k_w_per_m_k": 0.766, "along_x_y_and_z_at_300_k_w_per_m_k": [0.765, 0.761, 0.771], "by_temperature_w_per_m_k": {"100 K": 0.405, "150 K": 0.547, "200 K": 0.647, "250 K": 0.717, "300 K": 0.766, "400 K": 0.825, "500 K": 0.858, "600 K": 0.877}}, "dielectric_response": {"method": "Perturbation theory in r²SCAN+rVV10 by our DFT code, on a shifted 2×2×2 mesh, with the ions' part from the harmonic modes at Γ. One soft mode can dominate that part in a cell.", "known_error": "These weren't themselves checked against measurements. In 356 oxide cells both constants were a median 2% above those of a method in VASP, whose static constant erred by about 25% against measured oxides. That one was 1.6 to 1.8 times too high for five of nine films with much La or Zr, and only 0.4 to 0.6 of the four highest measured constants, those of Nb₂O₅, SrTa₂O₆, LaLuO₃ and a bismuth borate.", "electronic_dielectric_constant": 3.95, "static_dielectric_constant": 13.5, "mean_born_charges_e": {"In": 3.22, "Mg": 2.08, "O": -2.04, "Sn": 3.87}}, "notes_on_the_results": {"remarks": ["2 of the 6 melts showed Bragg peaks at first, and ended amorphous only when cooled again, faster."]}, "run_times": ["r²SCAN+rVV10 relaxation, perturbation theory with a field and Allen–Feldman sums in our DFT code (101 atoms): 553 s on 16 vCPUs (AMD EPYC)."]}